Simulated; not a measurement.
{"formula": "Cu2InBSe4", "space_group": "I-4", "property": "point defect", "of": {"defect": "Si on B's site"}, "method": {"name": "r²SCAN supercell at one k-point, searched from several starting structures in PBEsol, corrected for its size, and set against HSE06's band edges", "program": "VASP 6.6.1, with our DFT code for the band edges and the permittivity, and pydefect 0.10.1 for the correction"}, "notes": ["Charges from +1 to −1 were calculated, in a supercell of 48 atoms whose images lie 10.3 Å apart. There, at one mean-value k-point, away from Γ, VASP relaxed ten defect structures with PBEsol, and then, with r²SCAN, the best at each charge that the defect held. A relaxation stops, often at its first step in the second functional, once it is predicted to gain under 4 meV more in the first or 8 meV in the second, and that gain is counted. One that runs out of steps may have up to 50 meV left. The size correction (after Kumagai and Oba) uses a static permittivity of 11.8.", "Only the nearest neighbours are listed, so longer bonds may be left out.", "The remaining notes are on the crystal's structure and ground state.", "r²SCAN puts Cu's and Ag's filled d levels too high, so such a compound's gap is typically 0.6 to 1.1 eV too narrow, and can close."], "caution": "Some of these results are doubtful; see the notes after them.", "structure": {"cell": {"a": 5.515, "c": 10.827}, "sites": [["Cu", "2a", 0, 0, 0], ["Cu", "2c", 0, 0.5, 0.25], ["In", "2b", 0, 0, 0.5], ["B", "2d", 0, 0.5, 0.75], ["Se", "8g", 0.2059, 0.2615, 0.8579]], "relaxed_in": "r²SCAN", "starting_structure": "a calculated one from the Open Quantum Materials Database"}, "values": {"host_band_gap_eV": 1.72, "stable_charges": [1, 0], "transition_levels": [{"charges": "+1/0", "above_valence_band_eV": 1.7, "below_conduction_band_eV": 0.01, "kind": "shallow donor"}], "formation_energy_with_fermi_level_at_valence_band_top_eV": {"+1": -0.12, "0": 1.59, "-1": 3.4}, "formation_energy_with_fermi_level_in_mid_gap_eV": 0.74, "growth_for_these_energies": {"favours_the_defect": "most", "chemical_potentials_from_elements_at_0_K_eV": {"Si": -1.41, "B": -0.37}, "in_equilibrium_with": ["the phases into which the crystal would decompose, in its place", "solid BSe from our own calculations", "solid Cu₂InSe₃ from OQMD", "solid CuInSe₂ from the Materials Project", "solid Cu₃SiSe₄ from OQMD"]}}, "ground_state": {"method": "r²SCAN", "program": "our DFT code", "energy_above_hull_meV_per_atom": 51, "magnetic_order": "none"}, "notes_on_the_results": {"notes": ["Aligned by the mean electrostatic potential, HSE06's valence-band top lies 0.55 eV below r²SCAN's, and its conduction-band bottom 0.18 eV above r²SCAN's, whose gap is 0.98 eV with the supercell's settings. Unless it is said below, a deep level stays put while those edges move, so its depth changes by that edge's shift.", "The level (+1/0) is shallow: no deeper state of its electron was found by a search that began in PBEsol, and a hydrogen-like model with a calculated band mass of 0.14 free-electron masses binds it by roughly 0.013 eV. No negative state was found to be stable in the gap (though the crossing (+1/−1) lies only 0.04 eV inside the conduction band).", "At a charge of +1, it has 4 Se at 2.29 Å, where B had 4 Se at 2.09 Å.", "At a charge of −1 it or the atoms near it can rearrange, but the best such structure that was found misses being stable by 0.10 eV where it comes nearest: it has 3 Se at 2.38 to 2.48 Å, 2 Cu at 2.63 to 2.68 Å and 1 In at 2.86 Å, where B had 4 Se at 2.09 Å (of which 1 Se is now 3.80 Å away), and lies 1.7 Å off the site.", "These energies put the crystal 51 meV per atom above its competing phases of other formulas, so it is taken as level with them, which narrows the chemical potentials' range or fixes them.", "With the Fermi level less than 0.12 eV above the valence-band top its energy is below zero, so it would form until it had pushed the Fermi level back. No growth is in equilibrium with so unstable a crystal. Its own atoms' chemical potentials are on average 0.05 eV higher than those that are used, and one element's may be many times that, which would shift the formation energies, but not the levels."], "on_the_method": {"known_error": "Twenty donors' levels were 0.15 eV from measured ones on average, but the seven deeper than 0.1 eV were 0.4 off and the worst 1.4; formation energies were 0.5 eV off for Schottky and Frenkel pairs, nearly all in halides, and a like calculation of neutral oxygen vacancies was 0.8 eV off."}}, "run_times": {"this_property": ["Our DFT code, r²SCAN single point (8 atoms, 4×4×4 k-mesh): 8 s on 4 vCPUs (AMD EPYC).", "Our DFT code, HSE06 single point with band energies (8 atoms, 5×5×5 k-mesh, bands at 2 k-points): 72 s on 16 vCPUs (AMD EPYC).", "Our DFT code, r²SCAN single point with band energies (8 atoms, 128 k-points, bands at 4 k-points): 11 s on 4 vCPUs (AMD EPYC).", "Our DFT code, r²SCAN DFPT Γ-point phonons, permittivity and Born charges with their ground state (8 atoms, 128 k-points, 432-point k-mesh for the density and further k-points of its own for the field's response): 2.2 min on 16 vCPUs (AMD EPYC).", "pydefect, finite-size charge corrections, 15 runs: 2 to 4 s each on 4 vCPUs, summing to 34 s.", "Its runs, timed or not, include those on the perfect crystal, and any on an element, but not those behind its hull of competing phases."]}}